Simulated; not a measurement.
{"material": "amorphous Al₆₄B₂₁Zr₁₅ oxynitride with 14% N", "family": "silicate glasses and oxynitrides", "design": {"base": "Al", "second": "B", "second_percent": 21, "third": "Zr", "third_percent": 15, "fourth": null, "fourth_percent": 0, "nitrogen": 14}, "nominal_atomic_percent": {"Al": 25.89, "B": 8.5, "N": 8.34, "O": 51.21, "Zr": 6.07}, "method": "One cell of this glass, which learned potentials quenched from the melt and DFT then relaxed. One cell's values scatter about the glass's. Springs kept the hot anions from pairing. So fast a quench leaves more disorder than a real glass has, and the composition may really crystallise or unmix. VASP then calculated the cells in r²SCAN+rVV10 at one k-point, without spin. A cell counts as relaxed if no force is over 0.15 eV/Å. A learned potential proposes how the ions follow a strain or a field, and directions in which it slides are pinned. That can leave one cell's modulus a fifth too high. The moduli are Voigt's averages, an upper bound. Neighbours are counted within 1.32 times the cation's usual distance to its three nearest anions, and their means are over the cations. The mean bond length averages each kind of bond's median. The formation energy is from the elements' crystals and molecules, whose runs had their own cutoff and k-meshes, with no correction. The electrons' responses are plain r²SCAN's. The spectrum is of independent electrons on a finer mesh, with the empty bands raised by HSE06's shift. Tauc's line is fitted where α is 30,000 to 200,000 per cm, and no gap is given where it ends well below the cells' lowest transitions. The index is at 633 nm, from ε∞ in a finite field, with that spectrum's dispersion.", "check_against_measurements": {"summary": "Against measurements on dense films and bulk glasses of oxides and oxynitrides, this method's mean error, and its root-mean-square error in a change, were: density 1% low and 5% (45 cases); Young's modulus 18% low and 21% (29 cases); index 1% high and 3% (34 cases); dielectric constant κ 3% low and 37% (76 cases); Tauc gap 13% low and 23% (31 cases, and 1 with no value). Over amorphous materials of all sorts, they were 1% high and 2% for 50 bond lengths, and 1% high and 13% for 53 coordination numbers. No formation energy or thermal conductivity was compared.", "properties": {"density": {"bar": "met", "least_change_taken_as_resolved": "12%"}, "Young's modulus": {"bar": "missed, with an error in a change of 21% (23% among films), against a bar of 11% and 64% for predicting no change", "least_change_taken_as_resolved": "26%"}, "refractive index": {"bar": "missed, with an error in a change of 4.1% among films, against a bar of 3.5% and 19% for predicting no change", "least_change_taken_as_resolved": "7%"}, "dielectric constant κ": {"bar": "missed, with an error in a change of 37% (45% among films), against a bar of 15% and 90% for predicting no change", "least_change_taken_as_resolved": "57%"}, "Tauc gap": {"bar": "missed, with an error in a change of 23%, against a bar of 9% and 39% for predicting no change", "least_change_taken_as_resolved": "26%"}, "mean bond length": {"bar": "missed, with an error in a change of 2.7% among films, against a bar of 2% and 22% for predicting no change", "least_change_taken_as_resolved": "4%"}, "mean coordination number": {"bar": "missed, with an error in a change of 13% (15% among films), against a bar of 10% and 69% for predicting no change", "least_change_taken_as_resolved": "17%"}}}, "caution": "Some of these results are doubtful; see the notes after them.", "atoms_in_the_cell": {"Al": 26, "B": 8, "N": 8, "O": 51, "Zr": 6}, "density_g_per_cm3": 3.609, "youngs_modulus_gpa": 135.347, "mean_coordination": 4.65, "mean_bond_length_angstrom": 1.839, "formation_energy_ev_per_atom": -2.849, "bulk_modulus_gpa": 103.285, "shear_modulus_gpa": 52.804, "failures": [], "structure_from_the_learned_potential": {"cubic_cell_side_angstrom": 10.135, "positions_angstrom": {"Al": [[8.508, 7.212, 4.192], [8.425, 2.133, 6.411], [6.582, 2.176, 3.548], [3.624, 8.331, 5.809], [6.987, 4.56, 5.932], [0.708, 4.128, 9.818], [2.296, 0.108, 2.631], [3.035, 5.308, 2.414], [9.218, 4.995, 7.265], [4.08, 4.82, 9.494], [2.235, 6.292, 7.985], [5.444, 6.126, 3.997], [5.838, 4.214, 1.521], [2.18, 1.86, 9.999], [0.496, 2.213, 4.889], [8.481, 4.303, 3.581], [9.029, 7.168, 9.378], [3.978, 3.146, 3.592], [7.548, 4.114, 9.352], [8.4, 9.95, 4.311], [7.451, 6.343, 1.954], [5.66, 9.132, 3.621], [2.139, 8.006, 0.504], [4.417, 0.331, 1.048], [8.933, 2.208, 1.131], [1.211, 6.35, 5.504]], "B": [[0.52, 8.469, 3.983], [0.418, 0.606, 7.187], [1.375, 2.596, 2.263], [2.808, 7.75, 3.342], [4.608, 5.902, 6.804], [1.456, 4.153, 3.929], [5.007, 2.38, 9.695], [2.353, 9.914, 7.94]], "N": [[1.943, 8.799, 3.863], [5.677, 5.741, 5.848], [3.655, 5.087, 7.495], [2.287, 3.622, 2.709], [9.475, 8.917, 3.268], [5.535, 1.058, 9.891], [6.604, 7.506, 3.344], [0.61, 2.728, 1.037]], "O": [[7.233, 5.017, 0.728], [9.372, 4.948, 9.205], [4.316, 9.966, 2.791], [3.911, 7.429, 4.116], [8.466, 0.529, 0.972], [2.606, 7.059, 2.125], [6.888, 1.447, 7.075], [8.91, 5.948, 2.928], [3.45, 9.644, 7.1], [2.583, 0.43, 9.078], [1.217, 1.496, 3.217], [0.444, 7.41, 0.102], [2.043, 3.354, 5.053], [7.956, 8.623, 5.446], [8.822, 9.037, 9.203], [6.385, 9.032, 8.064], [4.949, 2.089, 4.695], [0.834, 5.5, 7.041], [5.203, 6.36, 9.345], [5.314, 2.734, 2.373], [2.697, 7.675, 8.968], [9.275, 0.945, 7.55], [9.659, 3.404, 6.454], [3.94, 8.797, 0.62], [9.108, 1.242, 4.964], [0.085, 7.501, 4.896], [8.391, 6.732, 7.783], [7.503, 4.233, 7.561], [0.046, 3.705, 3.89], [3.85, 2.231, 7.145], [4.671, 7.342, 7.025], [8.313, 5.692, 5.429], [7.404, 3.191, 4.917], [1.363, 9.407, 1.31], [6.596, 4.964, 3.078], [5.755, 3.587, 9.642], [1.244, 2.814, 8.723], [4.28, 5.024, 1.168], [1.041, 9.599, 7.61], [8.075, 7.461, 0.755], [1.659, 5.538, 4.043], [8.037, 2.838, 2.517], [4.175, 4.904, 3.742], [2.126, 5.193, 9.576], [2.333, 7.287, 6.376], [8.225, 2.519, 9.671], [6.871, 0.396, 3.643], [5.142, 9.268, 5.339], [3.68, 2.878, 9.676], [2.942, 1.263, 1.378], [1.198, 1.398, 6.344]], "Zr": [[2.289, 3.328, 7.086], [4.716, 8.163, 9.041], [5.069, 0.956, 6.388], [9.505, 8.971, 1.157], [7.658, 0.501, 9.025], [6.893, 7.579, 6.72]]}}, "structure_relaxed_by_dft": {"cubic_cell_side_angstrom": 10.136, "positions_angstrom": {"Al": [[8.512, 7.222, 4.212], [8.477, 2.142, 6.392], [6.537, 2.183, 3.581], [3.637, 8.331, 5.825], [6.992, 4.563, 5.949], [0.708, 4.143, 9.817], [2.336, 0.087, 2.613], [3.062, 5.293, 2.319], [9.191, 5.055, 7.326], [4.115, 4.806, 9.46], [2.24, 6.297, 8.014], [5.426, 6.131, 3.997], [5.833, 4.195, 1.563], [2.171, 1.865, 9.961], [0.577, 2.105, 4.777], [8.491, 4.247, 3.572], [9.054, 7.122, 9.429], [3.905, 3.165, 3.7], [7.523, 4.125, 9.37], [8.389, 9.957, 4.299], [7.449, 6.327, 1.99], [5.649, 9.146, 3.627], [2.167, 7.997, 0.507], [4.425, 0.344, 1.026], [8.914, 2.208, 1.116], [1.175, 6.378, 5.559]], "B": [[0.52, 8.481, 3.985], [0.417, 0.567, 7.139], [1.4, 2.602, 2.204], [2.82, 7.736, 3.363], [4.599, 5.893, 6.79], [1.45, 4.158, 3.915], [5.001, 2.378, 9.665], [2.333, 9.865, 7.936]], "N": [[1.947, 8.787, 3.86], [5.646, 5.704, 5.831], [3.647, 5.084, 7.497], [2.253, 3.665, 2.666], [9.479, 8.927, 3.268], [5.519, 1.051, 9.838], [6.599, 7.515, 3.353], [0.598, 2.718, 1.012]], "O": [[7.223, 4.995, 0.759], [9.365, 4.992, 9.256], [4.3, 9.968, 2.775], [3.93, 7.436, 4.138], [8.46, 0.531, 0.963], [2.624, 7.042, 2.135], [6.922, 1.511, 7.065], [8.905, 5.91, 2.983], [3.474, 9.617, 7.151], [2.467, 0.406, 9.073], [1.26, 1.473, 3.172], [0.474, 7.403, 0.113], [2.156, 3.276, 4.982], [7.936, 8.651, 5.445], [8.822, 9.021, 9.23], [6.402, 9.058, 8.017], [4.976, 2.126, 4.76], [0.82, 5.531, 7.096], [5.23, 6.356, 9.301], [5.261, 2.737, 2.419], [2.715, 7.685, 8.969], [9.287, 0.916, 7.526], [9.62, 3.47, 6.554], [3.962, 8.805, 0.599], [9.138, 1.243, 4.941], [0.074, 7.534, 4.922], [8.432, 6.78, 7.821], [7.457, 4.348, 7.609], [0.052, 3.649, 3.931], [3.789, 2.192, 7.147], [4.694, 7.341, 7.011], [8.259, 5.795, 5.508], [7.454, 3.218, 4.912], [1.384, 9.389, 1.321], [6.585, 4.964, 3.095], [5.75, 3.583, 9.608], [1.235, 2.837, 8.707], [4.318, 5.022, 1.124], [1.043, 9.545, 7.51], [8.116, 7.43, 0.805], [1.605, 5.521, 4.136], [8.008, 2.827, 2.503], [4.143, 4.931, 3.704], [2.139, 5.2, 9.605], [2.355, 7.278, 6.391], [8.229, 2.533, 9.653], [6.861, 0.407, 3.643], [5.1, 9.322, 5.327], [3.67, 2.88, 9.657], [2.935, 1.264, 1.338], [1.181, 1.398, 6.31]], "Zr": [[2.267, 3.348, 7.064], [4.753, 8.172, 9.017], [5.087, 0.949, 6.459], [9.528, 8.978, 1.146], [7.686, 0.499, 9.002], [6.925, 7.529, 6.703]]}}, "notes_on_the_results": {"known_limit": "Over the 6 cells of amorphous Al₆₄B₂₁Zr₁₅ oxynitride with 14% N, 3 of the 51 B atoms have only two neighbours. The learned potential's fast quench often leaves such atoms, so boron's coordination here, and the properties that depend on it, needn't be a real glass's."}, "run_times": ["melt and quench on the learned potential PET-MAD-S 1.6 (with VASP's single points, to correct its pressure), 6 runs (99 to 101 atoms): 2,576 to 4,483 s each on 4 vCPUs (AMD EPYC, Intel Xeon).", "r²SCAN+rVV10 relaxation in VASP, 6 runs (99 to 101 atoms): 207 to 498 s each on 16 vCPUs (AMD EPYC, Intel Xeon).", "r²SCAN response to a field in VASP, 4 runs (99 to 101 atoms): 538 to 859 s each on 16 vCPUs (AMD EPYC, Intel Xeon).", "r²SCAN+rVV10 force constants in VASP, 4 runs (99 to 101 atoms): 438 to 581 s each on 16 vCPUs (AMD EPYC, Intel Xeon).", "r²SCAN+rVV10 elastic constants in VASP, 6 runs (99 to 101 atoms): 534 to 822 s each on 16 vCPUs (AMD EPYC, Intel Xeon).", "HSE06 levels in VASP, 4 runs (99 to 101 atoms): 117 to 183 s each on 16 vCPUs (AMD EPYC).", "r²SCAN optical spectrum in VASP, 4 runs (99 to 101 atoms): 345 to 392 s each on 16 vCPUs (AMD EPYC, Intel Xeon)."]}